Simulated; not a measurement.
{"formula": "WN", "space_group": "P-6m2", "property": "orbital make-up of the electronic states", "method": {"name": "r²SCAN, with Löwdin's projections of the states", "program": "our DFT code", "known_error": "In our tests on 61 crystals, our DFT code and VASP agreed within 0.05 eV on a centre and 1 point on a share nine times in ten, but another choice of orbitals often changes a share by 10 to 60% of itself, and typically moves a centre by 0.1 eV, or by 0.3 for an early metal's d and 0.7 for a metal's p."}, "notes": ["Our DFT code projects the states on free atoms' orbitals, made orthogonal by Löwdin's method, and our own script averages over energy, so counts and shares are approximate.", "A shell's centre is the mean energy of the middle 80% of its filled states, over all its element's atoms, and its marks are the means around their 10% and 90% points. Its count includes its share of the bonds, so a formally empty shell has one too.", "What a shell has below the lowest energy that is counted, as in the 2s bands of N, O and F, is left out, so its count can be short.", "Energies are from the Fermi level, and states are counted down to −12 eV. A shell may have gaps between its marks, so its centre is a mean and needn't be a level. Weight in a distant band can pull a mark far out, and the centre too.", "Densities of states are of both spins, and are converged to about 5%, except beside narrow peaks and in dips. Those at the Fermi level are averaged over about 0.1 eV, so beside a steep edge they take in its tail.", "The rest of the states lies in shells that aren't named, such as most elements' outer s, or in no orbital, as between the atoms. Most metals' empty p shells aren't projected on, so their neighbours' counts and shares take in part of that weight.", "These states are calculated without spin–orbit coupling, which would split W 5d.", "The remaining notes are on the crystal's structure and ground state.", "A real form can lie above another if it is made at high pressure or temperature. DFT can also misrank two forms, as r²SCAN puts rutile above anatase, and hcp Co above bcc."], "values": {"filled_shells": {"W 5d": {"electrons_per_atom": 4.3, "centre_eV": -5.04, "lower_mark_eV": -9.4, "upper_mark_eV": -0.7}, "N 2p": {"electrons_per_atom": 4.1, "centre_eV": -7.49, "lower_mark_eV": -9.8, "upper_mark_eV": -4.9}}, "states_at_the_fermi_level_per_eV_per_atom": 0.49, "mean_states_per_eV_per_atom_in_ranges_from_the_fermi_level": {"−1.5 to 0 eV": 0.31, "−0.3 to 0 eV": 0.46, "0 to 0.3 eV": 0.55, "0 to 1.5 eV": 0.62}, "shares_at_the_fermi_level_percent": {"W 5d": 78, "N 2p": 16, "the rest": 6}, "states_at_the_fermi_level_per_eV_per_atom_of_its_element": {"W 5d": 0.77, "N 2p": 0.16}}, "structure": {"cell": {"a": 2.852, "c": 2.891}, "sites": [["W", "1a", 0, 0, 0], ["N", "1d", "1/3", "2/3", 0.5]], "relaxed_in": "r²SCAN", "starting_structure": "a calculated one from the Materials Project"}, "ground_state": {"method": "r²SCAN", "program": "our DFT code", "energy_above_hull_meV_per_atom": 326, "magnetic_order": "none"}, "notes_on_the_results": {"notes": ["Within 1.5 eV of the Fermi level the density of states, per eV and atom and averaged over about 0.1 eV, is highest (0.82) at +0.80 eV. Within 1.5 eV of the Fermi level it is lowest (0.074) at the lower end of that range.", "The remaining notes are on the crystal's structure and ground state.", "The crystal lies 326 meV per atom above another structure of this formula, one from OQMD in space group Pm-3m."]}, "run_times": {"this_property": ["Our DFT code, r²SCAN single point with density of states (2 atoms, 2,352 k-points, 15,548-point k-mesh for the density of states): 8 s on 4 vCPUs (AMD EPYC)."]}}